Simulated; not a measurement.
{"formula": "Ag", "space_group": "P6_3/mmc", "property": "dilute substitutional solute", "of": {"solute": "Sn"}, "method": {"name": "r²SCAN supercell, relaxed in a fixed cell and corrected for its strain", "program": "dft", "known_error": "In pure non-magnetic metals, plain r²SCAN missed 22 measured heats of solution by 0.13 eV on average and up to 0.5, 32 changes of volume by 0.6 Å³ and up to 3.8, with transition metals' the worst, and 18 bindings with a vacancy by 0.07 eV and up to 0.2, and all three heats at saturation were 0.3 to 0.7 eV too high."}, "notes": ["One atom of Sn took the place of one of Ag in a supercell of 48 atoms that repeats every 9.5 Å, and the atoms were relaxed in the fixed cell. Each of two unlike sites was calculated.", "An element's sites are numbered in the order in which the structure lists them."], "values": {"replaces": "Ag", "site": ["Ag", "2c", "1/3", "2/3", 0.25], "heat_of_solution_from_its_element_eV": 0.04, "heat_of_solution_at_saturation_eV": 0.04, "change_of_volume_Å3_per_solute_atom": 5.7}, "structure": {"cell": {"a": 2.9, "c": 9.504}, "sites": [["Ag", "2a", 0, 0, 0], ["Ag", "2c", "1/3", "2/3", 0.25]], "relaxed_in": "r²SCAN", "starting_structure": "a calculated one from the Materials Project"}, "ground_state": {"method": "r²SCAN", "program": "dft", "energy_above_hull_meV_per_atom": 0, "magnetic_order": "none"}, "notes_on_the_results": {"notes": ["Its heat of solution on Ag2 is 0.04 eV, counted from grey Sn (space group Fd-3m). The heat would be 0.05 eV on Ag1. None of the compounds of Sn that were calculated would form first, so the heat at saturation is the same. The higher the heat at saturation, the less dissolves. r²SCAN puts grey tin about 0.1 eV too low beside the metal, which raises a heat that is counted from it.", "With the Sn on Ag2, relaxing moves the nearest atoms: 12 Ag by 0.03 Å outwards. The Sn stays on the site, and as nearest neighbours has 12 Ag at 2.94 Å. By the cell's stress and the host's bulk modulus, each atom of Sn would swell the crystal by 5.7 Å³, or 33% of a mean atom's volume. This state has no moments, and no run started with one on the solute.", "On Ag1 the Sn would change the volume by +5.7 Å³, and has 12 Ag at 2.94 Å.", "No site between the atoms was calculated. Each cell was relaxed again after the Sn had been pushed 0.3 Å off its place, so that no symmetry could hold it. That gained no more than 0.02 eV. A lower form may still have been missed. Zero-point motion and the entropy of vibrations are left out."]}, "run_times": {"this_property": ["Choice of a supercell: 4 s on 16 vCPUs (AMD EPYC).", "r²SCAN single point (4 atoms, 2,592 k-points): 12 s on 4 vCPUs (AMD EPYC).", "r²SCAN single point, 2 runs (4 atoms, 2,592 k-points): 12 s each on 4 vCPUs (AMD EPYC).", "r²SCAN single point, 4 runs (48 atoms): from 35 s (3×3×3 k-mesh, spin-polarised) to 99 s (6×6×6 k-mesh) on 16 vCPUs (AMD EPYC), summing to 4.2 min.", "r²SCAN relaxation in a fixed cell, 6 runs (48 atoms, 3×3×3 k-mesh): from 23 s (3 steps) to 97 s (5 steps) on 16 vCPUs (AMD EPYC), summing to 5.2 min.", "Together these used 2.5 vCPU-hours.", "Its runs, timed or not, include those on the perfect crystal, but not any shared ones behind its elements' energies and its competing phases."]}}